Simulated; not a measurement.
{"formula": "La2RhIn8", "space_group": "P4/mmm", "property": "orbital make-up of the electronic states", "method": {"name": "r²SCAN, with Löwdin's projections of the states", "program": "our DFT code", "known_error": "In our tests on 61 crystals, our DFT code and VASP agreed within 0.05 eV on a centre and 1 point on a share nine times in ten, but another choice of orbitals often changes a share by 10 to 60% of itself, and typically moves a centre by 0.1 eV, or by 0.3 for an early metal's d and 0.7 for a metal's p."}, "notes": ["Our DFT code projects the states on free atoms' orbitals, made orthogonal by Löwdin's method, and our own script averages over energy, so counts and shares are approximate.", "A shell's centre is the mean energy of the middle 80% of its filled states, over all its element's atoms, and its marks are the means around their 10% and 90% points. Its count includes its share of the bonds, so a formally empty shell has one too.", "Energies are from the Fermi level, and states are counted down to −12 eV, or −17 for La 5d, In 5s and In 5p. A shell may have gaps between its marks, so its centre is a mean and needn't be a level. Weight in a distant band can pull a mark far out, and the centre too.", "Densities of states are of both spins, and are converged to about 5%, except beside narrow peaks and in dips. Those at the Fermi level are averaged over about 0.1 eV, so beside a steep edge they take in its tail.", "The rest of the states lies in shells that aren't named, such as most elements' outer s, or in no orbital, as between the atoms. Most metals' empty p shells aren't projected on, so their neighbours' counts and shares take in part of that weight.", "The d shell of La is wide enough to take in part of the neighbours' states, so its weight in the filled states and at the Fermi level can be too high.", "The f shell of La is empty in the free atom, so its count is mixed in from other states, and its weight in the filled states and at the Fermi level depends much on the projection.", "These states are calculated without spin–orbit coupling, which would split In 5p."], "values": {"filled_shells": {"La 5d": {"electrons_per_atom": 2.5, "centre_eV": -2.22, "lower_mark_eV": -5.8, "upper_mark_eV": -0.5}, "La 4f": {"electrons_per_atom": 0.1, "centre_eV": -1.21, "lower_mark_eV": -3.9, "upper_mark_eV": -0.1}, "Rh 4d": {"electrons_per_atom": 8.4, "centre_eV": -2.37, "lower_mark_eV": -3.9, "upper_mark_eV": -1.2}, "In 5s": {"electrons_per_atom": 1.1, "centre_eV": -5.4, "lower_mark_eV": -7.8, "upper_mark_eV": -2.3}, "In 5p": {"electrons_per_atom": 1.8, "centre_eV": -2.78, "lower_mark_eV": -6.7, "upper_mark_eV": -0.7}}, "states_at_the_fermi_level_per_eV_per_atom": 0.39, "mean_states_per_eV_per_atom_in_ranges_from_the_fermi_level": {"−1.5 to 0 eV": 0.56, "−0.3 to 0 eV": 0.38, "0 to 0.3 eV": 0.39, "0 to 1.5 eV": 0.47}, "shares_at_the_fermi_level_percent": {"In 5p": 46, "La 5d": 22, "In 5s": 14, "Rh 4d": 9, "La 4f": 6, "the rest": 3}, "states_at_the_fermi_level_per_eV_per_atom_of_its_element": {"La 5d": 0.47, "La 4f": 0.13, "Rh 4d": 0.36, "In 5s": 0.073, "In 5p": 0.25}}, "structure": {"cell": {"a": 4.721, "c": 12.442}, "sites": [["La", "2g", 0, 0, 0.3055], ["Rh", "1a", 0, 0, 0], ["In", "2e", 0, 0.5, 0.5], ["In", "2h", 0.5, 0.5, 0.3055], ["In", "4i", 0, 0.5, 0.1177]], "relaxed_in": "r²SCAN", "starting_structure": "a measured one from the Crystallography Open Database"}, "ground_state": {"method": "r²SCAN", "program": "our DFT code", "energy_above_hull_meV_per_atom": 1, "magnetic_order": "none"}, "notes_on_the_results": {"notes": ["Within 1.5 eV of the Fermi level the density of states, per eV and atom and averaged over about 0.1 eV, is highest (0.89) at −1.30 eV. Within 1.5 eV of the Fermi level it is lowest (0.37) at −0.30 eV."]}, "run_times": {"this_property": ["Our DFT code, r²SCAN single point with density of states (11 atoms, 192 k-points, 1,176-point k-mesh for the density of states): 14 s on 16 vCPUs (AMD EPYC)."]}}